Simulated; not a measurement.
{"step": "HfI* + H* → Hf* + HI*", "face": "HfN(100)", "about": "Part of a network of reactions for the thermal atomic layer deposition of HfN on itself. The slab was cut from the crystal at rev-vdW-DF2's lattice (a = 4.529 Å), and is 6.9 Å thick, with its lowest 50% of atoms held and Hf and N outermost. In rev-vdW-DF2 it had the lowest surface energy of 6 endings with the film's own formula, of 6 low-index faces that aren't polar, each in its smallest cell. In rev-vdW-DF2's tests of this slab with Cl, CO and an adatom, a finer k-mesh than the energies' moved an energy of adsorption by up to 0.02 eV (1.1%), a wider cell (where the site was the same) by 0.01 eV (0.6%), and more held layers by 0.07 eV (3.0%), where the percentages are of those energies' mean size. Its low work function can bring the program's warning of density in the vacuum, but 7.5 Å more vacuum moved the energies of NH₃, NH₂ and Br by at most 0.001 eV (0.1% of their binding). Vibrations are taken on a rigid slab, so by the reduced mass the stretch of a bond to one of its N, other than H's, can be a quarter or more too low.", "method": "Plane-wave PAW DFT in our DFT code. rev-vdW-DF2 made the structures and vibrations, from starts that learned potentials proposed, and r²SCAN+rVV10, optB88-vdW and RPBE are single points on those structures. optB88-vdW is close kin to rev-vdW-DF2, so their agreement shows little, and RPBE has no dispersion, so it binds large fragments too weakly. A star marks what is adsorbed. Each fragment is alone in its cell on a clean face, where a film that grows is crowded and rough. Energies are electronic, with no zero-point energy unless they say so. The slab is Hf40N40, with its lowest 40 atoms held, in a cell of 1.03 nm² by 25 Å, with a dipole correction. Its k-mesh is 2×2 shifted for structures and 3×3 for energies, which are extrapolated from a Gaussian smearing of 0.2 eV. Each energy had a search for lower electronic states. rev-vdW-DF2's also tested for a magnet, and the other methods have spin only where it found one. Wavenumbers are with the slab held still, so by the reduced mass the stretch of a bond to one of its atoms is too low, by up to about half where that atom is much the lighter. Reactants and products are each at their lowest found, and apart, from runs that aren't among those timed here. Atoms count as bonded within 1.22 times the sum of their covalent radii plus 0.1 Å, and hollows of different stacking aren't told apart.", "search": "The learned potential PET-MAD began 36 scans and 80 guesses with the bonds half made, and refined the lowest, which it also tried at 24 other places. Another learned potential climbed from 32 copies of the lowest tops. DFT tried 2 of the lowest paths, and a lower one may exist. Moves between sites and conformers are taken to be faster than the step. One calculator jumped between all these structures, which is the likely cause of any warning on its trajectory's energy.", "known_errors": ["Against 15 barriers of small molecules on Ru, Rh, Ir and NiAl, derived from measurements (three are those of functionals that match molecular beams, one of them RPBE), the mean absolute error was 0.41 eV (46% of the mean size) in rev-vdW-DF2, 0.50 (55%) in r²SCAN+rVV10, 0.35 (39%) in optB88-vdW and 0.16 (18%) in RPBE. On average rev-vdW-DF2 put the 7 from the gas 0.56 eV (77%) too low, the 5 splittings on the surface 0.29 eV (31%) too low and the 3 recombinations 0.28 eV (22%) too high. In rev-vdW-DF2, 29 differences between them of over 0.2 eV (0.87 on average) were 58% off, and 86% had the right sign. So rev-vdW-DF2 missed our pass mark (0.2 eV and 25%, with differences under 50% off and 85% right in sign). RPBE met it. Trends between faces are barely tested. No measured case had a halogen, a precursor or a large ligand, or was on Mo or a silicide.", "In all 26 whole reactions that were checked against tabulated enthalpies (of metal halides, carbonyls and RuO₄), all four methods put the way from the gaseous precursor to the film too far uphill, by a mean 1.6 to 1.9 eV a molecule (47% to 57% of the mean size). Their spread doesn't show this error, and how it's shared among the steps is unknown.", "A random 162 steps were searched again on PET-MAD alone, about three times as hard and from another seed. In rev-vdW-DF2 its top was over 0.1 eV lower (about 14% of a typical barrier) in 24, and that much higher in 11. Only 10 of the lower ones were converged saddles that lead to the products, and those were at most 0.5 eV lower.", "As a test of the program alone, VASP made r²SCAN+rVV10 single points on the same structures for 1099 steps of smaller fragments without spin. Its barriers differed from our DFT code's by a mean 0.004 eV (0.6% of their mean size), and by at most 0.03."], "outcome": "The top is a saddle that was converged on DFT's forces, with a negative curvature along its mode. DFT relaxations from its two sides gave the structures before and after it. Those could stop at 0.05 eV/Å, so either may be a shelf and no true minimum. It's the highest point of a path of several stages, not all of which DFT followed.", "in_rev-vdW-DF2": {"apart": {"HfI*": "Hf to 4 Hf and 1 N; I to 1 Hf", "H*": "H to 1 Hf", "Hf*": "Hf to 4 Hf and 1 N"}, "along_the_path": {"before": {"eV_against_the_top_on_the_structures_mesh": -3.63, "parting_Hf1–I2_Å": 2.83, "forming_I2–H3_Å": 4.74, "bonded": "Hf to 4 Hf and 1 N; I to 1 Hf; H to 1 Hf"}, "top": {"eV_against_the_top_on_the_structures_mesh": 0.0, "parting_Hf1–I2_Å": 2.82, "forming_I2–H3_Å": 2.59, "bonded": "Hf to 4 Hf and 1 N; I to 1 Hf"}, "after": {"eV_against_the_top_on_the_structures_mesh": -0.16, "parting_Hf1–I2_Å": 2.81, "forming_I2–H3_Å": 1.89, "bonded": "Hf to 4 Hf and 1 N; I to 1 Hf"}}, "at_the_top": {"bonds_to_the_slab_Å": {"Hf1–N(s)": [2.06], "Hf1–Hf(s)": [3.09, 3.09, 3.09, 3.1], "I2–Hf(s)": [3.09]}, "own_bonds_Å": {"Hf1–I2": 2.82}, "bader_charge_e": -0.11, "bader_charges_e": {"Hf1": 0.63, "I2": -0.56, "H3": -0.19}, "work_function_eV": {"clean": 2.87, "with_it": 4.12}, "d_band_centre_of_the_bonded_atoms_when_clean_eV": 1.44, "moment_of_the_cell_μB": 0.25, "largest_move_of_a_slab_atom_Å": 0.12, "wavenumbers_cm-1": "179i 27 50 52 66 73 136 158 253", "structure_Å": "Hf1 0.00 0.00 2.01; I2 2.35 -1.16 3.05; H3 1.77 -0.91 5.56; Hf(s) -2.07 1.04 -0.04; Hf(s) -1.02 -2.07 -0.04; Hf(s) 1.05 2.06 -0.04; Hf(s) 2.08 -1.04 -0.03; N(s) 0.01 0.00 -0.06"}}, "notes": ["HI* has no energy, as it relaxed to H* + I*."], "doubts": ["Some of these results are doubtful; see the notes after them."], "notes_on_the_results": {"doubts": ["No minimum was found for HI on this face, so the barrier leaves out the products. With HI as a gas they lie 3.47 eV above the reactants in rev-vdW-DF2, and 0.83 eV above this top, so freeing it takes at least that much more.", "The minimum just before the top, with the reactants side by side, lies 0.93 eV below them apart, so the barrier from there is that much higher."]}, "run_times": ["a search for a fragment's poses with the learned potential PET-MAD (82 atoms): 120 s on 16 vCPUs (AMD EPYC).", "a search for a step's saddles with the learned potential PET-MAD (83 atoms): 1,847 s on 16 vCPUs (Intel Xeon).", "rev-vdW-DF2 search for a saddle and its ends in our DFT code, with the learned potential PET-MAD choosing the steps (83 atoms): 9,639 s on 16 vCPUs (Intel Xeon).", "rev-vdW-DF2 relaxation of a slab in our DFT code (80 atoms): 41 s on 16 vCPUs (AMD EPYC).", "rev-vdW-DF2 single point on a slab in our DFT code, with a search for lower electronic states, 3 runs (80 to 83 atoms): 50 to 886 s each on 16 vCPUs (AMD EPYC, Intel Xeon).", "r²SCAN+rVV10 single point on a slab in our DFT code, with a search for lower electronic states, 2 runs (80 to 83 atoms): 185 to 1,718 s each on 16 vCPUs (AMD EPYC, Intel Xeon).", "optB88-vdW single point on a slab in our DFT code, with a search for lower electronic states, 2 runs (80 to 83 atoms): 68 to 1,421 s each on 16 vCPUs (AMD EPYC, Intel Xeon).", "RPBE single point on a slab in our DFT code, with a search for lower electronic states, 2 runs (80 to 83 atoms): 60 to 726 s each on 16 vCPUs (AMD EPYC, Intel Xeon).", "searches for saddles and their ends with a learned potential, and not DFT (83 atoms): 29 s on one shared H100.", "rev-vdW-DF2 force constants of an adsorbate by finite differences in our DFT code (83 atoms): 1,057 s on 16 vCPUs (Intel Xeon)."]}